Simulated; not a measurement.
{"formula": "BaTa6O16", "space_group": "Amm2", "property": "large polarons", "method": {"name": "r²SCAN, by Fröhlich's model and Feynman's solution of it, from the band masses, the Born charges and the vibrations at Γ", "program": "dft", "known_error": "In our tests on six simple semiconductors and halides, the electrons' coupling lay within 20% of the value that follows from measurements in five (listed by Devreese, arXiv:cond-mat/0004497) and was half of it in CuCl (whose measured phonon we took from memory), and holes, edges of d or f bands and compounds of Pb, Bi or Po weren't tested."}, "notes": ["Spin–orbit coupling is left out. Where an edge is made of the levels of Ta, other than s levels, it can change that carrier's mass severalfold, and the other values change with the mass.", "Masses are in electron masses, at the polar phonons' energy from each band edge, and α is the Fröhlich coupling. The model leaves out short-range forces, which can trap a carrier whatever its α.", "Here k is in the reciprocal vectors of the cell that is given.", "The remaining notes are on the crystal's structure and ground state.", "The gap in r²SCAN is typically 20 to 30% too narrow, by our tests."], "caution": "Some of these results are doubtful; see the notes after them.", "values": {"electron_frohlich_coupling": null, "electron_polaron_binding_meV": null, "electron_polaron_mass_m_e": null, "hole_frohlich_coupling": null, "hole_polaron_binding_meV": null, "hole_polaron_mass_m_e": null, "mean_longitudinal_polar_phonon_meV": null}, "structure": {"cell": {"a": 3.882, "b": 10.283, "c": 15.124}, "sites": [["Ba", "2a", 0, 0, -0.0001], ["Ta", "2b", 0.5, 0, 0.1943], ["Ta", "2b", 0.5, 0, 0.4074], ["Ta", "4e", 0.5, 0.1852, 0.5848], ["Ta", "4e", 0.5, 0.1858, 0.8334], ["O", "2a", 0, 0, 0.1856], ["O", "2a", 0, 0, 0.4032], ["O", "2b", 0.5, 0, 0.5427], ["O", "2b", 0.5, 0, 0.8777], ["O", "4d", 0, 0.1763, 0.8515], ["O", "4d", 0, 0.1908, 0.5812], ["O", "4e", 0.5, 0.1225, 0.2944], ["O", "4e", 0.5, 0.1269, 0.0951], ["O", "4e", 0.5, 0.1504, 0.7112], ["O", "4e", 0.5, 0.1983, 0.4473]], "relaxed_in": "r²SCAN", "starting_structure": "a calculated one from the Materials Project"}, "ground_state": {"method": "r²SCAN", "program": "dft", "energy_above_hull_meV_per_atom": 7, "magnetic_order": "none"}, "notes_on_the_results": {"notes": ["A vibration at Γ is imaginary, at 55i cm⁻¹, so the crystal would distort. That vibration's kinetic energy is 87% Ta and 11% O.", "ε∞ is 5.04. What follows is for the undistorted crystal, and leaves out any vibration that stays imaginary with the long wave's own field. By the others, 1/ε∞ − 1/ε₀, as a mean over directions, is 0.193. The longitudinal polar modes that screen most lie between 40 and 115 meV. Of all this, only ε∞ counts as a value.", "Electrons, at the zone-boundary point k = (0, 0.5, 0.5): the conductivity mass is 0.20, and α uses ⟨√m⟩² = 0.85. Summed over the polar modes, α is 2.54, and with a mean phonon of 74 meV the length √(ħ/2mω) is 7.8 Å. The polaron is bound by 193 meV, and its mass is 0.25. With the band's anisotropy, the coupling is taken to add to the polaron's mass as α = 1.33 would in a round band. By direction and band, the masses run from about 0.37 to 12 or more, so one mass stands for them only roughly. Another valley at Γ, 0.06 eV further from the gap, is left out. None of these numbers for the electrons counts as a value, since the crystal would distort, and since in some directions their band turns back short of the energy at which its mass is fitted, which can make the conductivity mass several times too light.", "Holes, at the zone-boundary point k = (0.5, 0, 1): the conductivity mass is 2.3, and α uses ⟨√m⟩² = 3.1. Summed over the polar modes, α is 4.93, and with a mean phonon of 73 meV the length √(ħ/2mω) is 4.1 Å. The polaron is bound by 388 meV, and its mass is 21. With the band's anisotropy, the coupling is taken to add to the polaron's mass as α = 6.42 would in a round band. By direction and band, the masses run from about 1.3 to 13 or more, so one mass stands for them only roughly. The polaron's mass is unsure, since at so strong a coupling it rises steeply with any error in α, and the carrier may trap itself. None of these numbers for the holes counts as a value, since the crystal would distort."]}, "run_times": {"this_property": ["r²SCAN DFPT Γ-point phonons, permittivity and Born charges with their ground state (23 atoms, 40 k-points, further k-points of its own for the field's response): 78 s on 16 vCPUs (AMD EPYC).", "r²SCAN single point with band energies, 2 runs (23 atoms, 40 k-points): 17 s (bands at 56 k-points) and 25 s (bands at 105 k-points) on 16 vCPUs (AMD EPYC).", "r²SCAN single point with band energies, 2 runs (23 atoms, 40 k-points, bands at 8 k-points): 22 to 23 s each on 4 vCPUs (AMD EPYC).", "Together these used 35 vCPU-minutes."]}}